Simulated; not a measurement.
{"formula": "TiSn9O20", "space_group": "C2/m", "property": "point defect", "of": {"defect": "O vacancy", "site": ["O", "4i", 0.0565, 0, 0.2469]}, "method": {"name": "r²SCAN supercell at one k-point, searched from several starting structures in PBEsol, corrected for its size, and set against HSE06's band edges", "program": "VASP 6.6.1, with our DFT code for the band edges and the permittivity, and pydefect 0.10.1 for the correction", "known_error": "Seven anion vacancies' levels were 0.6 eV from measured ones on average; formation energies were 0.5 eV off for Schottky and Frenkel pairs, nearly all in halides, and a like calculation of neutral oxygen vacancies was 0.8 eV off."}, "notes": ["But for a few atoms, the crystal's cell is nearly 5 copies of a smaller one. The smaller cell's bands and phonon branches are folded into this one's zone, so a gap may be direct, or a state or mode lie at Γ, only by that folding.", "In such a compound of Ti, HSE06's gap may be too wide as well as too narrow, and the levels' depths err with it. The edges' error also passes into the formation energies of charged states, and of those with a shallow or localised carrier.", "The remaining notes are on the crystal's structure and ground state.", "The gap in r²SCAN is typically 20 to 30% too narrow, by our tests."], "caution": "Some of these results are doubtful; see the notes after them.", "structure": {"cell": {"a": 14.379, "b": 6.705, "c": 7.425, "beta": 92.48}, "sites": [["Ti", "2a", 0, 0, 0], ["Sn", "2c", 0, 0, 0.5], ["Sn", "4i", 0.1976, 0, 0.1988], ["Sn", "4i", 0.1994, 0, 0.7015], ["Sn", "4i", 0.3992, 0, 0.4013], ["Sn", "4i", 0.4012, 0, 0.9022], ["O", "4g", 0, 0.2987, 0], ["O", "4i", 0.0565, 0, 0.2469], ["O", "4i", 0.1329, 0, 0.9428], ["O", "4i", 0.2599, 0, 0.4554], ["O", "4i", 0.338, 0, 0.1451], ["O", "4i", 0.4618, 0, 0.6567], ["O", "8j", 0.1009, 0.1946, 0.5952], ["O", "8j", 0.1999, 0.3056, 0.1976]], "relaxed_in": "r²SCAN", "starting_structure": "a calculated one from the Materials Project"}, "values": {"host_band_gap_eV": 3.27, "stable_charges": null, "transition_levels": [{"charges": "+2/+1", "above_valence_band_eV": null, "below_conduction_band_eV": null}, {"charges": "+1/0", "above_valence_band_eV": null, "below_conduction_band_eV": null}], "formation_energy_with_fermi_level_at_valence_band_top_eV": {"+2": -3.36, "+1": null, "0": 1.79}, "formation_energy_with_fermi_level_in_mid_gap_eV": null, "growth_for_these_energies": {"favours_the_defect": "most", "chemical_potentials_from_elements_at_0_K_eV": {"O": -2.8}, "in_equilibrium_with": ["the phases into which the crystal would decompose, in its place", "elemental Sn", "solid SnO₂ from the Materials Project"]}, "opposite_growth": {"chemical_potentials_from_elements_at_0_K_eV": {"O": -1.1}, "in_equilibrium_with": ["the phases into which the crystal would decompose, in its place", "O₂ gas at 1000 K and 1 bar"], "adds_to_formation_energy_eV": 1.7}, "unpaired_electrons": {"+2": 0, "+1": 1, "0": 0}}, "ground_state": {"method": "r²SCAN", "program": "our DFT code", "energy_above_hull_meV_per_atom": 11, "magnetic_order": "none"}, "notes_on_the_results": {"notes": ["Charges from +2 to 0 were calculated, in a supercell of 90 atoms whose images lie 10.0 Å apart. There, at one mean-value k-point, away from Γ, VASP relaxed eight defect structures with PBEsol, and then, with r²SCAN, the best at each charge that the defect held. A relaxation stops, often at its first step in the second functional, once it is predicted to gain under 4 meV more in the first or 8 meV in the second, and that gain is counted. One that runs out of steps may have up to 50 meV left. The size correction (after Kumagai and Oba) uses a static permittivity of 12.7 to 17.0 by axis. Of three sites it is on the one that is lowest at a charge of +2, by 0.37 and 0.45 eV in PBEsol. Its other charges were started only there, and on another site its levels may differ. Of the eight sites that O has, only three were calculated.", "Aligned by the mean electrostatic potential, HSE06's valence-band top lies 0.87 eV below r²SCAN's, and its conduction-band bottom 0.17 eV above r²SCAN's, whose gap is 2.23 eV with the supercell's settings. These values leave out spin–orbit coupling, which hardly changes the ground state's gap. Unless it is said below, a deep level stays put while those edges move, so its depth changes by that edge's shift.", "The charges' crossing (+2/0) lies 2.58 eV above the valence-band top.", "At a charge of +2, its nearest Ti (at first 1.97 Å away) moves about 0.3 Å outwards, and its 2 nearest Sn (at first 2.08 Å away) move about 0.25 Å outwards. At a charge of 0, its nearest Ti (at first 1.97 Å away) moves about 0.2 Å outwards, and its 2 nearest Sn (at first 2.08 Å away) move about 0.2 Å inwards. At a charge of +1 the defect has the localised electron. 30% of its orbital is on one Sn, with 28% in all on four O nearby. The Sn's 5 bonds to O, of 1.98 to 2.06 Å, lengthen by between 0.03 and 0.10 Å. The Sn moves 0.28 Å relative to those neighbours.", "These energies put the crystal 11 meV per atom above its competing phases of other formulas, which is within the functional's error, so it is taken as level with them, which narrows the chemical potentials' range or fixes them.", "The following capture's numbers are only for information, and aren't settled, since the energy of one of its two charges isn't. At a charge of +1 the defect can capture a hole from the valence-band top, which frees 2.33 eV. The atoms then move, by 3.9 amu^½ Å in mass-weighted distance, and give 1.10 eV to phonons, so the emission peaks at 1.23 eV. Of that relaxation, 0.27 eV is the correction for the cell's size, mostly for the ions' polarisation beyond it. The motion and its forces are only those within the cell. By the forces that set off that motion, the phonons' mean energy is 49 meV, and so the Huang–Rhys factor is 22. That makes the band 0.55 eV wide at half its height in the cold, and 0.64 eV at 300 K. The two states' parabolas cross 0.34 eV up, which is the classical barrier to capture without light. Any error in HSE06's gap passes into these energies.", "No run was made at a negative charge, since the search stops where PBEsol shows no level of the defect's own for more electrons, so such a state isn't ruled out.", "At a charge of +1 the electron is loosely trapped. In our tests such ones came out up to 1.1 eV deeper than in HSE06, so that charge's energy and levels aren't settled. That charge may be the lowest in mid-gap, so the energy there isn't settled.", "These numbers aren't settled, and are only for information. The charges that came out stable are +2, +1 and 0. With the Fermi level at the valence-band top, the formation energy came out at −1.03 eV at a charge of +1. A localised carrier's energy is from an orbital of the distorted cell without it, and moves with its band edge from r²SCAN to HSE06. Counted from the valence-band top, the runs put the level (+2/+1) at 2.33 eV and the level (+1/0) at 2.82 eV. In mid-gap the formation energy came out at −0.09 eV.", "O₂ is taken as no richer than at 1000 K and 1 bar, and all else is at 0 K. With the Fermi level less than 1.68 eV above the valence-band top its energy is below zero, so it would form until it had pushed the Fermi level back."]}, "run_times": {"this_property": ["Our DFT code, r²SCAN single point (30 atoms, 36 k-points): 18 s on 4 vCPUs (Intel Xeon).", "Our DFT code, HSE06 single point (30 atoms, 36 k-points): 89 s on 16 vCPUs (AMD EPYC).", "Our DFT code, r²SCAN single point with band energies (30 atoms, 50 k-points, bands at 4 k-points): 29 s on 4 vCPUs (Intel Xeon Platinum 8488C).", "Our DFT code, r²SCAN DFPT Γ-point phonons, permittivity and Born charges with their ground state (30 atoms, 48 k-points, further k-points of its own for the field's response): 3.4 min on 16 vCPUs (AMD EPYC).", "pydefect, finite-size charge corrections, 13 runs: 2 to 8 s each on 4 vCPUs, summing to 51 s.", "Its runs, timed or not, include those on the perfect crystal, and any on an element, but not those behind its hull of competing phases."]}}